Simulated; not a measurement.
{"material": "amorphous SiO₂", "defect": "La in place of Si", "method": "These results are calculated by density functional theory, in the hybrid HSE06 unless a key names another functional. The film is modelled by 6 periodic cells, with no surface, which were chosen from 12 for a low energy, a wide gap and few dangling bonds. First the learned potential PET-MAD-S 1.6 quenched them from the melt at about 80 K/ps, with springs to keep hot anions from pairing. r²SCAN then aged each by keeping whichever of over 100 local disturbances lowered it, and r²SCAN+rVV10 relaxed it to zero stress. Plain r²SCAN then relaxed its atoms once more. Each site is a random Si atom of a cell. The film only relaxes about the defect, and isn't melted or annealed with it, so an impurity that was there during growth may be bonded otherwise. Our plane-wave PAW DFT code relaxed each charge at fixed volume and spin, first in r²SCAN (500 eV) from distorted starts and from the neighbouring charges' structures, and then in HSE06 (450 eV) from the best of those, at the k-point (¼, ¼, ¼), with Γ too for the band edges. Spin–orbit coupling and zero-point motion are left out. Charged cells have Kumagai and Oba's correction, and vertical levels that of Gake et al., both in our own code, with the film's dielectric constants from perturbation theory in r²SCAN, at Γ in one to three of its cells.", "known_error": "In our tests, mostly on vacancies, H and main-group guests in oxides and nitrides, a site's thermodynamic level in HSE06 moved by 0.05 eV in VASP at the same structures (root mean square), by 0.2 in a cell four times as large, and by 0.2 with 60% more starts, which moved a mean of six sites by 0.1. Most hardly moved, and a few by 1 eV or more. Those starts moved HSE06's vertical levels by 0.4 eV, and formation energies in both HSE06 and r²SCAN by 0.2, apart from two sites in Si₃N₄. Where we compared them, HSE06's gaps of such cells lay from about 1.5 eV under measured ones (SiO₂ and AlN) to about 1 over (Nb₂O₅), so whether a level near an edge is in a real film's gap isn't settled.", "check_against_measurements": "In HSE06, eleven vertical levels in amorphous oxides were 0.9 eV from measured absorption, photoemission and detrapping energies (root mean square), which misses our bar of 0.6, though an absorption also has the attraction that these leave out. The error in a change was 1.2 eV, against 2.1 for predicting none. HSE06's thermodynamic levels in two silicate glasses failed against redox potentials in melts: under 80% of pairs were in order, and changes were worse than predicting none. A melt compensates each charge and these cells don't, and the errors follow the defect's charge, by about 1 eV for each unit.", "warnings": ["Some of these results are doubtful; see the notes after them."], "definitions": "A level is the Fermi level at which two relaxed charges are equal in energy, whatever barrier lies between them. A vertical level keeps the atoms of its first charge, and has no attraction between electron and hole. Each method's edges are its own highest filled and lowest empty levels of the same cell with nothing added. They can be tail states, and they and the film's own traps can lie on the miscoordinated atoms that a fast quench leaves. U is the level at which a charge gains an electron less that at which it loses one. It is given only at sites where every carrier is on or beside the defect, and the spin on the La changes in both steps with no bond between anions made or broken, so its mean needn't be the difference of the mean levels. A carrier counts as spread if under about half of it lies in a sphere of 15 atoms' volume. So small a cell can't hold a shallow, hydrogen-like state. A state with no unpaired electron is spin-restricted. Each method has its own state of each charge, which is the lowest that it found, except that one with a spread carrier has to be 0.7 eV lower to count, and one with a carrier trapped elsewhere 0.5 eV. Charges that weren't tried can be lower, as the film itself can trap further carriers. A bond is any contact within 0.45 Å of the covalent radii's sum that no third atom bridges at over 80°. Formation energies have the Fermi level at the method's own valence edge, and exchange atoms with double hcp La and Si. They leave out what the glass itself gained, where undoing the defect shows a gain. If the La held all the change, its formal valence would be the charge plus 4.", "charges_tried": ["0", "−1"], "sites": 6, "levels": [{"charges": "0/−1", "above_valence_edge_in_hse06_ev": {"mean": 2.52, "standard_deviation": 0.33, "sites": 6}, "below_conduction_edge_in_hse06_ev": {"mean": 4.98, "standard_deviation": 0.34, "sites": 6}, "above_valence_edge_by_site_in_hse06_ev": [2.42, 2.12, 2.56, 2.87, 2.21, 2.91], "above_valence_edge_in_r2scan_ev": {"mean": 1.76, "standard_deviation": 0.31, "sites": 6}, "notes_on_hse06": ["At all 6 sites the spin changes on the atoms beside the La, and hardly on the La itself."]}], "vertical_levels": [{"from_charge": "0", "to_charge": "−1", "above_valence_edge_in_hse06_ev": {"mean": 4.62, "standard_deviation": 0.41, "sites": 6}, "below_conduction_edge_in_hse06_ev": {"mean": 2.87, "standard_deviation": 0.4, "sites": 6}, "above_valence_edge_by_site_in_hse06_ev": [4.78, 4.27, 4.66, 5.08, 4.0, 4.93]}, {"from_charge": "−1", "to_charge": "0", "above_valence_edge_in_hse06_ev": {"mean": 1.24, "standard_deviation": 0.1, "sites": 6}, "below_conduction_edge_in_hse06_ev": {"mean": 6.25, "standard_deviation": 0.11, "sites": 6}, "above_valence_edge_by_site_in_hse06_ev": [1.3, 1.05, 1.32, 1.19, 1.27, 1.3]}], "states_in_hse06": [{"charge": "0", "sites_by_where_its_carriers_lie": {"on or beside the defect": 6}, "sites_where_it_is_the_lowest_of_the_charges_tried_somewhere_in_the_gap": 6, "sites_by_unpaired_electrons": {"1": 6}, "sites_by_element_with_most_spin": {"O": 6}, "spin_on_the_added_La_where_the_state_has_unpaired_electrons": {"mean": -0.01, "standard_deviation": 0.0, "sites": 6}, "bonds_of_the_added_La": {"O": {"mean_number": 6.3, "mean_length_angstrom": 2.5}}, "formation_energy_in_r2scan_ev": {"mean": 2.63, "standard_deviation": 0.49, "sites": 6}}, {"charge": "−1", "sites_where_it_is_the_lowest_of_the_charges_tried_somewhere_in_the_gap": 6, "sites_by_unpaired_electrons": {"0": 6}, "bonds_of_the_added_La": {"O": {"mean_number": 5.5, "mean_length_angstrom": 2.42}}, "formation_energy_in_r2scan_ev": {"mean": 4.4, "standard_deviation": 0.5, "sites": 6}}], "film": {"cells": 6, "atoms_in_a_cell": {"O": 72, "Si": 36}, "atoms_of_all_its_cells_by_number_of_bonds_in_r2scan": {"O": {"2": 432}, "Si": {"4": 216}}, "density_in_r2scan_rvv10_g_per_cm3": 2.26, "static_dielectric_constant_in_r2scan": 3.8, "electronic_dielectric_constant_in_r2scan": 2.14, "gap_in_hse06_ev": 7.49, "gap_in_r2scan_ev": 6.37, "cells_found_to_trap_one_hole_stably_with_nothing_added_in_hse06": "2 of 6", "cells_found_to_trap_one_electron_stably_with_nothing_added_in_hse06": "1 of 6"}, "notes_on_the_results": {"warnings": ["HSE06 often shares a hole between two O in silica, as at five of our six sites of Al there, where spin resonance finds it on one."]}, "run_times": ["a batch of r²SCAN relaxations in our DFT code, 47 runs (108 atoms): 15 to 763 s each on 16 vCPUs (AMD EPYC, Intel Xeon).", "a batch of r²SCAN single points in our DFT code, 6 runs (108 atoms): 9 to 12 s each on 16 vCPUs (AMD EPYC).", "a batch of HSE06 relaxations in our DFT code, 27 runs (108 atoms): 73 to 2,170 s each on 16 vCPUs (AMD EPYC).", "a batch of HSE06 single points in our DFT code, 12 runs (108 atoms): 28 to 663 s each on 16 vCPUs (AMD EPYC)."]}